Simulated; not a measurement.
{"formula": "Zn2Ga7Al2", "space_group": "C2/m", "property": "plasma frequency and Fermi velocity", "method": {"name": "r²SCAN", "program": "The DFT code and BoltzTraP2 26.3.1", "known_error": "In our tests on 28 metals, its plasma frequencies missed the measured ones by 13% in the median and were mostly too high, most of all in the magnets Fe and FeSn, at 1.7 and 2.6 times the measured."}, "notes": ["BoltzTraP2 interpolated the bands from 6852 irreducible k-points. The sums over the Fermi surface are at 300 K, without spin–orbit coupling. The plasma frequency is Drude's, unscreened. All electrons are taken to have one mean free path λ, which isn't calculated. Correlations that make electrons heavier are left out."], "caution": "The crystal's structure or ground state is in some doubt; see the notes after the results.", "structure": {"cell": {"a": 8.825, "b": 10.418, "c": 4.688, "beta": 114.83}, "sites": [["Zn", "4i", 0.158, 0, 0.6043], ["Ga", "2a", 0, 0, 0], ["Ga", "4i", 0.3427, 0, 0.2667], ["Ga", "8j", 0.166, 0.3005, 0.1495], ["Al", "4h", 0, 0.2491, 0.5]], "relaxed_in": "r²SCAN", "starting_structure": "a calculated one from the Alexandria database"}, "values": {"plasma_frequency_eV": 7.3, "rms_fermi_velocity_1e5_m_per_s": 10.6, "resistivity_times_mean_free_path_1e-16_ohm_m2": 10.4, "lowest_plasma_frequency_eV": 6.31, "highest_plasma_frequency_eV": 8.5, "resistivity_times_mean_free_path_along_best_axis_1e-16_ohm_m2": 7.99, "resistivity_times_mean_free_path_along_worst_axis_1e-16_ohm_m2": 13.3}, "ground_state": {"method": "r²SCAN", "program": "dft", "energy_above_hull_meV_per_atom": 125, "magnetic_order": "none"}, "notes_on_the_results": {"notes": ["The plasma frequency is 8.50 eV at 22° from the normal to the ab plane, 6.90 along [10−1] and 6.31 along b, with a root mean square of 7.30. On their own k-mesh, these sums have 0.32 states per eV and atom at the Fermi level.", "The resistivity times λ is 7.99 × 10⁻¹⁶ Ω m² at 22° from the normal to the ab plane, 11.5 along [10−1] and 13.3 along b, with a harmonic mean of 10.4.", "The remaining notes are on the crystal's structure and ground state.", "Started from a learned potential's guess instead, DFT relaxes the crystal into another form, with space group C2/m and 18.12 Å³ per atom, which is 6 meV per atom lower, and which the energy above the hull doesn't count."]}, "run_times": {"this_property": ["r²SCAN single point with band energies, 12 runs (11 atoms, 245 k-points): from 11 s (bands at 126 k-points) to 58 s (bands at 2,284 k-points) on 16 vCPUs, summing to 5.7 min.", "BoltzTraP2, band interpolation and Boltzmann transport, 4 runs (11 atoms): from 14 s (6 bands, 126 irreducible k-points) to 46 s (7 bands, 2,405 irreducible k-points) on 4 vCPUs (AMD EPYC), summing to 96 s.", "BoltzTraP2, band interpolation and Boltzmann transport (11 atoms, 7 bands, 6,852 irreducible k-points): 2.0 min on 32 vCPUs (AMD EPYC).", "Together these used 2.7 vCPU-hours."]}}